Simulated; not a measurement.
{"formula": "Ti3Mn2Ru", "space_group": "P4/mmm", "property": "magnetic moments under pressure", "method": {"name": "r²SCAN, from cells of slightly less and more volume with the shape and atoms relaxed, at 0 K", "program": "dft", "known_error": "In our tests of r²SCAN on three strongly magnetic metals, the net moment's fall with pressure was within 12% of the measured one in two of them, but three times too small in YFe₂, and in 29 crystals whose d ln m/d ln V was 1 or more, another meta-GGA found no magnetic order in half, and typically differed by a factor of two in the rest."}, "notes": ["r²SCAN can give V, Cr or Mn moments that are too large, or that the real metal lacks, and may then make it far too soft. In one test, on ten metals in which a third or more of the atoms were of those elements and had at least 1 μB, three bulk moduli were 24 to 43% below the measured ones, and the rest within 18%.", "The remaining notes are on the crystal's structure and ground state.", "r²SCAN can give a metal moments that are too large, or that the real one lacks, and can choose the wrong order."], "caution": "The crystal's structure or ground state is in some doubt; see the notes after the results.", "values": {"log_moment_slope_with_log_volume": 5.5, "hydrostatic_bulk_modulus_GPa": 103}, "structure": {"cell": {"a": 3.038, "c": 9.117}, "sites": [["Ti", "1a", 0, 0, 0], ["Ti", "2g", 0, 0, 0.3316], ["Mn", "2h", 0.5, 0.5, 0.1636], ["Ru", "1d", 0.5, 0.5, 0.5]], "relaxed_in": "r²SCAN", "starting_structure": "a calculated one from the Alexandria database"}, "ground_state": {"method": "r²SCAN", "program": "dft", "energy_above_hull_meV_per_atom": 0, "magnetic_order": "ferrimagnetic", "kind_of_order_is_decided_in_this_method": false}, "notes_on_the_results": {"notes": ["With 2% less and more volume (steps of 0.02 in ln V), and the shape and atoms relaxed, in the same magnetic order, the pressure changes by +2.16 and −1.96 GPa, which is a bulk modulus of 103 GPa. Each 1% of volume changes a by 0.32% and c by 0.35%.", "The integral of the spin density's size, which is 1.18 μB per atom, changes by −11.83% when squeezed and by +10.17% when stretched, so d ln m/d ln V is 5.50. The net moment changes by −0.148 and +0.156 μB per formula unit.", "The remaining notes are on the crystal's structure and ground state.", "The magnetic order is undecided, since the lowest states are too close to rank with confidence."]}, "run_times": {"this_property": ["r²SCAN relaxation in a fixed cell, 7 runs (6 atoms, 1,014 k-points, spin-polarised): from 9 s (2 steps) to 22 s (3 steps) on 16 vCPUs (AMD EPYC), summing to 89 s."]}}